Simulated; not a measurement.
{"formula": "ZnZrO3", "space_group": "R-3c", "property": "quasiparticle band gap", "method": {"name": "G₀W₀ from r²SCAN with the DFT code's correction for the incomplete basis and the self-energy's off-diagonal terms, without phonons or spin–orbit coupling, but for the values that name the coupling", "program": "The DFT code, with the basis correction and the off-diagonal terms from", "known_error": "In our tests on 8 compounds of Zn, G₀W₀ from r²SCAN with the basis correction and the self-energy's diagonal alone missed 4 measured band gaps by 0.3 eV on average (by 11% in the median) and by 0.6 at worst, and was too wide in 3 and too narrow in 1. It lay from 0.13 eV below to 1.20 eV above the 4 measured optical gaps, which excitons can lower, and differed from them by 18% in the median. Spin–orbit coupling was included in those tests. This record also has the off-diagonal terms, which usually narrow the gaps of Zn's oxides. With them and with spin–orbit coupling, in 3 compounds of Zn, G₀W₀ from r²SCAN missed 3 measured band gaps by 0.2 eV on average (by 9% in the median) and by 0.3 at worst, and was too wide in 2 and too narrow in 1."}, "notes": ["For the gap with spin–orbit coupling, each band edge is moved as the coupling moves it in r²SCAN.", "Excitons absorb light below this gap: by some tens of meV in a covalent semiconductor, by up to several tenths of an eV in an oxide, and by 1 to 4 eV where molecular ions or separate groups, such as NO₂⁻ or VO₄³⁻, hold them.", "Coordinates of k are in the reciprocal axes of the conventional cell."], "structure": {"cell": {"a": 5.346, "c": 14.573}, "sites": [["Zn", "6a", 0, 0, 0.25], ["Zr", "6b", 0, 0, 0], ["O", "18e", 0.3575, 0, 0.25]], "relaxed_in": "r²SCAN", "starting_structure": "a guess, made by putting other elements into a known structure and scaling its cell"}, "values": {"band_gap_eV": 5.76, "gap_type": "indirect, but nearly direct", "valence_top_at": "near k = (0, 0, 0.57)", "conduction_bottom_at": "Γ", "least_direct_gap_eV": 5.8, "least_direct_gap_at": "Γ", "numerical_error_eV": 0.25, "quasiparticle_weight_at_valence_top": 0.77, "quasiparticle_weight_at_conduction_bottom": 0.83, "gap_between_the_same_states_in_r²SCAN_eV": 4.23, "gap_between_the_same_states_with_bare_exchange_eV": 14.2, "band_gap_with_spin_orbit_eV": 5.75, "least_direct_gap_with_spin_orbit_eV": 5.79}, "ground_state": {"method": "r²SCAN", "program": "dft", "energy_above_hull_meV_per_atom": 98, "band_gap_eV": 4.22, "magnetic_order": "none"}, "notes_on_the_results": {"notes": ["At their nearest, the two edges' k-points lie 0.25 Å⁻¹ apart.", "On 64 k-points, with the screening and the empty bands cut off at 100 eV, G₀W₀'s gap is an unconverged 5.36 eV between the two states that form the edges with the basis correction, but before the bands mix. Extrapolating the mesh, from 27 and 64 points, changes that by −0.01 eV. The DFT code's own correction for the incomplete basis, taken from two further runs on that finer mesh, one without it and one with it and with the program's own choice of bands and screening cutoff, changes it by +0.48 eV. The self-energy's off-diagonal terms, which let the bands mix, are from one more run on that mesh, and change the gap by −0.07 eV. An edge lies between the mesh's points, where the correction is interpolated. The numerical error is about ±0.25 eV, mostly from the basis. The basis's share of that error isn't measured for this crystal, but is taken as 40% of the correction, and at least 0.25 eV. That of the mixing isn't estimated, and is left out.", "Where r²SCAN mixes Zn's filled 3d levels into the valence top, the off-diagonal terms can undo part of that and raise the top, though no second code has checked by how much.", "The weights Z, the gaps between the same states and any remark on the bands' order are for the states before they mix.", "The compact d levels of Zn converge very slowly with the basis in GW, so where they form a band edge, the gap rests on the DFT code's correction for that basis, and may be off by a few tenths of an eV. Its accuracy isn't established for Zn, where the error may be larger.", "Spin–orbit coupling changes r²SCAN's gap by under 0.02 eV.", "The quasiparticle equation is linearised, but for the off-diagonal terms' effect, which is the difference between its roots with and without them. The weights Z are from the runs without the basis correction.", "The DFT code gives the quasiparticle levels and their correction for the basis, and our own scripts extrapolate them in k-points and interpolate them onto a denser mesh of k-points."]}, "run_times": {"this_property": ["G₀W₀@r²SCAN quasiparticle energies with their ground state, 2 runs (10 atoms, 315 bands, 100 eV screening cutoff): 13 s (3×3×3 k-mesh) and 40 s (4×4×4 k-mesh) on 4 vCPUs (AMD EPYC).", "r²SCAN single point with band energies, 2 runs (10 atoms, 108 k-points): 6 s (bands at 12 k-points) and 6 s (bands at 2 k-points) on 4 vCPUs (AMD EPYC).", "G₀W₀@r²SCAN quasiparticle energies without the basis correction, with their ground state (10 atoms, 4×4×4 k-mesh, 315 bands, 100 eV screening cutoff): 79 s on 4 vCPUs (Intel Xeon).", "G₀W₀@r²SCAN quasiparticle energies with the basis correction, with their ground state (10 atoms, 4×4×4 k-mesh, 232 bands, 100 eV screening cutoff): 83 s on 4 vCPUs (Intel Xeon).", "G₀W₀@r²SCAN quasiparticle energies with the basis correction and off-diagonal terms, with their ground state (10 atoms, 4×4×4 k-mesh, 232 bands, 100 eV screening cutoff): 63 s on 4 vCPUs (Intel Xeon).", "r²SCAN+SOC single point with band energies (10 atoms, 108 k-points, with a search for the band edges over many further k-points): 6 s on 16 vCPUs (AMD EPYC).", "Together these used 21 vCPU-minutes."]}}